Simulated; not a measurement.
{"title": "NH₃(g) → NH₂* + H*, at two top atoms that face each other across a trough (bare Ga and bare N) on GaN(10-10)", "sort": "dissociative adsorption", "process": "epitaxy on GaN from the vapour, or its doping, pretreatment or contamination", "equation": "NH₃(g) → NH₂* + H*", "surface": "GaN(10-10): the unreconstructed m-plane. It is clean. The site is two top atoms that face each other across a trough (Ga and N), which are bare. In the equation, * marks a group on the surface.", "molecules": ["ammonia"], "series": [{"series": "dissociative adsorption, as the site changes (reaction: NH₃(g) → NH₂* + H*; crystal: GaN; face: (10-10); cover of the other sites: none)", "what_changes": "the site", "here": "at two top atoms that face each other across a trough (bare Ga and bare N)"}, {"series": "dissociative adsorption, as the reaction changes (crystal: GaN; face: (10-10); cover of the other sites: none; at two top atoms that face each other across a trough (bare Ga and bare N))", "what_changes": "the reaction", "here": "NH₃(g) → NH₂* + H*"}, {"series": "dissociative adsorption, as the crystal changes (reaction: NH₃(g) → NH₂* + H*; face: (10-10); cover of the other sites: none; site: two top atoms that face each other across a trough)", "what_changes": "the crystal", "here": "GaN, at two top atoms that face each other across a trough (bare Ga and bare N)"}], "method": {"slab": "The slab has 6 atomic layers, and was built at the bulk's r²SCAN+rVV10 lattice constants. Its lowest two layers are held, as is the underside's ending of H. The top's reconstruction and cover were chosen, and weren't tested against others. For this record DFT relaxed all but the 48 held atoms of the slab's 112 (Ga₄₈N₄₈H₁₆), in a periodic cell of 12.71 by 10.35 Å at 90° (1.32 nm²) that is 22.5 Å high.", "dft": "Plane-wave PAW DFT in our DFT code, with a cutoff of 510 eV (around which the plane waves fade out), a 2×2 mesh of k-points shifted from Γ by 0.5 and 0.5 of a step, Gaussian smearing of 0.02 eV and a dipole correction. Each gas is one molecule in a box, at the same cutoff. Structures were converged on r²SCAN+rVV10's own forces, to 0.03 eV/Å unless a doubt says otherwise, by our optimiser, in which a learned potential only chooses the next point. Each energy is then a single point with a search for lower electronic states, magnetic ones included. The values in HSE06-D3(BJ), rev-vdW-DF2, RPBE and ωB97M-V are such single points on r²SCAN+rVV10's structures, and not those methods' own minima or saddles. RPBE has no dispersion term, so can put a state that dispersion binds, as it does a large adsorbed molecule, far too high.", "search": "Paths were searched with the potential PET-MAD (PET-MAD-S 1.6, learned from r²SCAN without spin), with D3(BJ) added. From 2 choices of reacting atoms it relaxed 95 poses with the bonds half made, tried to climb from 2 of them to saddles, and drove the bonds from 10 other starts, and found 7 paths, repeats included. The choices were of these sorts: NH₂ goes to the Ga atom and H to the N atom; NH₂ goes to the N atom and H to the Ga atom. One of the lowest paths was then tried in DFT. Each saddle has a negative curvature in DFT, and was followed down on both sides. A lower path, or another reaction altogether, may exist. Any barrier between the gas and the path's start wasn't searched for in DFT.", "zero_point_terms": "They are harmonic, from the vibrations of 12 atoms at and around the reacting bonds, with all the others held. Each is for r²SCAN+rVV10's own states, and needn't suit a method whose value is between others.", "warnings": "The optimiser's points go through the program's interface for dynamics, which can warn of a trajectory's energy whenever the search jumps to an unrelated structure. A real change of electronic state at a given structure shows against its single point, and is then listed as a doubt."}, "known_errors": ["This sort of step missed our check against measurements. Against 3 measured activation energies of hydrides' and HCl's sticking on Si(001) and Ge(001), with zero-point terms added and the lowest of our mechanisms for each, r²SCAN+rVV10 was off by 0.33 eV on average (98% of their mean size), and too low in each. On the same structures the error was 0.26 eV (77%) in HSE06-D3(BJ), 0.21 eV (62%) in rev-vdW-DF2, 0.19 eV (57%) in RPBE. An apparent activation energy of sticking is only a rough measure of the saddle's energy from the gas.", "In 94 random steps of this kind, a second search with two to four times the tries found a path more than 0.1 eV lower, or one with no barrier, in 6, where barriers averaged 1.0 eV. Six slower ones hadn't ended, and neither search can find a mechanism that wasn't among its routes.", "On our structures, mostly of non-metals, VASP's single points repeated 133 of r²SCAN+rVV10's barriers to 0.008 eV on average (1% of their mean size), and 159 reaction energies to 0.012 eV (1%). A finer k-mesh moved such values by under 0.01 eV on average (under 1%), and by 0.17 eV at most.", "Energies are electronic ones, extrapolated to no smearing, with no zero-point, thermal or entropy terms and no spin–orbit coupling. They hold for this slab and coverage, and the slab's size wasn't varied for this case."], "reacting_bonds": {"site_and_mechanism": "NH₂ goes to the Ga atom and H to the N atom", "bonds_to_form": ["N113–Ga2", "H114–N14"], "bonds_to_break": ["N113–H114"]}, "outcome": "One saddle was found on the path.", "values": [{"quantity": "barrier", "definition": "The energy of the saddle less that of the path's start.", "eV": {"r²SCAN+rVV10": 0.2, "HSE06-D3(BJ)": 0.21, "rev-vdW-DF2": 0.19, "RPBE": 0.2, "ωB97M-V": 0.29}, "agreement": "The slab's 4 methods with dispersion span 0.10 eV, or 50% of r²SCAN+rVV10's value.", "zero_point_term_to_add_eV": {"r²SCAN+rVV10": -0.14}}, {"quantity": "saddle's energy from the gas", "definition": "The energy of the saddle less that of the reactants apart. It's negative where the saddle lies below the gas's level.", "eV": {"r²SCAN+rVV10": -1.46, "HSE06-D3(BJ)": -1.43, "rev-vdW-DF2": -1.33, "RPBE": -0.84, "ωB97M-V": -1.33}, "agreement": "The slab's 4 methods with dispersion agree on the sign, and span 0.13 eV, or 9% of r²SCAN+rVV10's value. RPBE, without dispersion, has the same sign as r²SCAN+rVV10.", "zero_point_term_to_add_eV": {"r²SCAN+rVV10": -0.02}}, {"quantity": "reverse barrier", "definition": "The energy of the saddle less that of the path's end.", "eV": {"r²SCAN+rVV10": 0.23, "HSE06-D3(BJ)": 0.27, "rev-vdW-DF2": 0.2, "RPBE": 0.25, "ωB97M-V": 0.38}, "agreement": "The slab's 4 methods with dispersion span 0.18 eV, or 78% of r²SCAN+rVV10's value.", "zero_point_term_to_add_eV": {"r²SCAN+rVV10": -0.09}}, {"quantity": "adsorption energy", "definition": "The energy of the path's start less that of the reactants apart. It's negative where the gas binds, before it reacts. Only places near the reacting sites were searched.", "eV": {"r²SCAN+rVV10": -1.67, "HSE06-D3(BJ)": -1.64, "rev-vdW-DF2": -1.51, "RPBE": -1.04, "ωB97M-V": -1.62}, "agreement": "The slab's 4 methods with dispersion agree on the sign, and span 0.16 eV, or 10% of r²SCAN+rVV10's value. RPBE, without dispersion, has the same sign as r²SCAN+rVV10.", "zero_point_term_to_add_eV": {"r²SCAN+rVV10": 0.12}}, {"quantity": "reaction energy", "definition": "The energy of the path's end less that of the reactants apart. It's negative where the step releases energy. The product is the minimum in which this path ends, and may not be the lowest.", "eV": {"r²SCAN+rVV10": -1.69, "HSE06-D3(BJ)": -1.71, "rev-vdW-DF2": -1.52, "RPBE": -1.09, "ωB97M-V": -1.71}, "agreement": "The slab's 4 methods with dispersion agree on the sign, and span 0.19 eV, or 11% of r²SCAN+rVV10's value. RPBE, without dispersion, has the same sign as r²SCAN+rVV10.", "zero_point_term_to_add_eV": {"r²SCAN+rVV10": 0.06}}], "rate_constants": {"about": "log₁₀ of rates in s⁻¹ over one saddle at one site, by harmonic transition-state theory. Each takes its method's energies, and r²SCAN+rVV10's quantum vibrations of the atoms that the zero-point terms cover, with those under 50 cm⁻¹ raised to that. The spread is that of the methods with dispersion. It isn't the whole error, since tunnelling, other paths, anharmonic motion and the other atoms' entropy are left out. None is given where a barrier is too low for the theory, or from a molecule that the method binds by under 3kT. They haven't been checked against measurements, and aren't rates of growth or etching.", "tables": [{"of": "From the path's start over the saddle. The molecule can desorb instead, so this doesn't rank gases by how readily they react.", "rates": [{"celsius": 700, "log10_per_second": {"r²SCAN+rVV10": 12.4, "HSE06-D3(BJ)": 12.4, "rev-vdW-DF2": null, "RPBE": 12.4, "ωB97M-V": 11.9}}, {"celsius": 900, "log10_per_second": {"r²SCAN+rVV10": null, "HSE06-D3(BJ)": 12.5, "rev-vdW-DF2": null, "RPBE": null, "ωB97M-V": 12.1}}, {"celsius": 1100, "log10_per_second": {"r²SCAN+rVV10": null, "HSE06-D3(BJ)": 12.6, "rev-vdW-DF2": null, "RPBE": null, "ωB97M-V": 12.3}}]}, {"of": "Backwards from the path's end over the saddle.", "rates": [{"celsius": 700, "log10_per_second": {"r²SCAN+rVV10": 11.7, "HSE06-D3(BJ)": 11.4, "rev-vdW-DF2": 11.8, "RPBE": 11.5, "ωB97M-V": 10.9}, "spread_in_decades": 0.9}, {"celsius": 900, "log10_per_second": {"r²SCAN+rVV10": 11.8, "HSE06-D3(BJ)": 11.6, "rev-vdW-DF2": 11.9, "RPBE": 11.7, "ωB97M-V": 11.1}, "spread_in_decades": 0.8}, {"celsius": 1100, "log10_per_second": {"r²SCAN+rVV10": 11.9, "HSE06-D3(BJ)": 11.7, "rev-vdW-DF2": 12.0, "RPBE": 11.8, "ωB97M-V": 11.3}, "spread_in_decades": 0.7}]}]}, "states": {"about": "All of these are r²SCAN+rVV10's, unless a key names another method. An atom's number is its place in the cell, and a bonded neighbour is any atom within about 1.3 times the sum of the covalent radii, which at a saddle can be a mere contact. Energies count from the surface before the step, with any arriving gas far away. An imaginary wavenumber is from DFT's curvature along a direction that the optimiser's model gave, so its size is a lower limit. Stiff vibrations are the harmonic ones above 1300 cm⁻¹, of the atoms around the reacting bonds alone. A slab's gap and edges are those of the whole thin slab at its k-points, surface states and underside included, so they aren't the material's own. Those points omit Γ, so they can overstate even the slab's gap, and serve only to compare states. Where a molecule has no bound empty level, its LUMO is a state of its box. The dipole is the whole cell's, and is positive where its positive end is on top.", "in_order": [{"state": "the surface before the step", "is": "a minimum", "bonded_neighbours_Å": {"Ga2": "N6 1.81, N22 1.90, N23 1.90", "N14": "Ga10 1.81, Ga18 1.88, Ga19 1.88"}, "bader_charges_e": {"Ga2": 1.55, "N14": -1.59}, "gap_eV": {"r²SCAN+rVV10": 2.66, "HSE06-D3(BJ)": 3.49}, "band_edges_from_the_vacuum_eV": {"r²SCAN+rVV10": {"highest_filled": -5.93, "lowest_empty": -3.26}, "HSE06-D3(BJ)": {"highest_filled": -6.32, "lowest_empty": -2.84}}, "dipole_e_Å": 0.14}, {"state": "the arriving gas", "is": "a molecule of NH₃", "lengths_Å": {"N113–H114": 1.01}, "stiff_vibrations_per_cm": [1670, 1671, 3473, 3592, 3595], "bonded_neighbours_Å": {"N113": "H114 1.01, H115 1.01, H116 1.01", "H114": "N113 1.01"}, "bader_charges_e": {"N113": -1.05, "H114": 0.35}, "homo_lumo_gap_eV": {"r²SCAN+rVV10": 6.23, "HSE06-D3(BJ)": 6.76}}, {"state": "the path's start", "is": "a minimum", "energy_eV": -1.67, "lengths_Å": {"N113–Ga2": 2.04, "H114–N14": 1.88, "N113–H114": 1.05}, "stiff_vibrations_per_cm": [1622, 1665, 2889, 3497, 3570], "bonded_neighbours_Å": {"Ga2": "N6 1.84, N22 1.95, N23 1.95, N113 2.04", "N14": "Ga10 1.82, Ga18 1.91, Ga19 1.91", "N113": "H116 1.01, H115 1.01, H114 1.05, Ga2 2.04", "H114": "N113 1.05"}, "bader_charges_e": {"Ga2": 1.67, "N14": -1.61, "N113": -1.19, "H114": 0.49, "sum over the atoms from the gas": 0.11}, "gap_eV": {"r²SCAN+rVV10": 2.5, "HSE06-D3(BJ)": 3.34}, "dipole_e_Å": 0.65}, {"state": "the saddle", "is": "a saddle", "energy_eV": -1.46, "lengths_Å": {"N113–Ga2": 1.97, "H114–N14": 1.29, "N113–H114": 1.33}, "angles_deg": {"H114–N113–Ga2": 100, "N113–H114–N14": 160}, "imaginary_wavenumber_per_cm": 1103, "stiff_vibrations_per_cm": [1470, 1522, 1590, 3473, 3556], "bonded_neighbours_Å": {"Ga2": "N6 1.86, N113 1.97, N22 1.98, N23 1.98", "N14": "H114 1.29, Ga10 1.85, Ga18 1.95, Ga19 1.95", "N113": "H115 1.02, H116 1.02, H114 1.33, Ga2 1.97", "H114": "N14 1.29, N113 1.33"}, "bader_charges_e": {"Ga2": 1.68, "N14": -1.59, "N113": -1.24, "H114": 0.51, "sum over the atoms from the gas": 0.01}, "gap_eV": {"r²SCAN+rVV10": 2.37, "HSE06-D3(BJ)": 3.21}, "dipole_e_Å": 0.46}, {"state": "the path's end", "is": "a minimum", "energy_eV": -1.69, "lengths_Å": {"N113–Ga2": 1.9, "H114–N14": 1.04, "N113–H114": 2.04}, "stiff_vibrations_per_cm": [1572, 3143, 3467, 3542], "bonded_neighbours_Å": {"Ga2": "N6 1.88, N113 1.90, N22 2.01, N23 2.01", "N14": "H114 1.04, Ga10 1.87, Ga19 1.97, Ga18 1.97", "N113": "H116 1.02, H115 1.02, Ga2 1.90", "H114": "N14 1.04"}, "bader_charges_e": {"Ga2": 1.68, "N14": -1.52, "N113": -1.27, "H114": 0.46, "sum over the atoms from the gas": -0.12}, "gap_eV": {"r²SCAN+rVV10": 2.17, "HSE06-D3(BJ)": 3.01}, "dipole_e_Å": 0.29}]}, "structures": {"about": "Positions in Å of the reacting groups and the atoms that hold them, with the vacuum along +z. The slab is periodic in its plane, so two bonded atoms may be printed a cell apart. The minima and saddles are r²SCAN+rVV10's.", "the path's start": "Ga2 4.77 2.67 13.85; N6 4.77 4.52 13.92; Ga10 4.77 -2.45 13.63; N14 4.77 -0.65 13.91; Ga18 3.17 -0.03 13.06; Ga19 6.36 -0.03 13.06; N22 3.19 1.91 12.99; N23 6.34 1.91 12.99; N113 4.77 1.63 15.61; H114 4.77 0.63 15.28; H115 3.95 1.80 16.19; H116 5.59 1.80 16.18", "the saddle": "Ga2 4.77 2.63 13.94; N6 4.77 4.49 13.93; Ga10 4.77 -2.46 13.65; N14 4.77 -0.63 13.91; Ga18 3.14 -0.01 13.03; Ga19 6.39 -0.01 13.03; N22 3.18 1.92 12.99; N23 6.35 1.92 12.99; N113 4.77 1.41 15.49; H114 4.77 0.23 14.87; H115 3.95 1.51 16.09; H116 5.58 1.51 16.09", "the path's end": "Ga2 4.77 2.65 14.02; N6 4.77 4.52 13.90; Ga10 4.77 -2.56 13.63; N14 4.77 -0.70 13.87; Ga18 3.13 0.01 13.03; Ga19 6.40 0.01 13.03; N22 3.19 1.92 13.00; N23 6.34 1.92 13.00; N113 4.77 1.62 15.62; H114 4.77 -0.25 14.80; H115 3.96 1.83 16.20; H116 5.57 1.83 16.20"}, "run_times": ["relaxations with the learned potential PET-MAD and D3(BJ) (112 atoms): 22 s on 8 vCPUs (Intel Xeon).", "search for the step's paths with the learned potential PET-MAD and D3(BJ) (116 atoms): 2,007 s on 16 vCPUs (AMD EPYC).", "r²SCAN+rVV10 relaxation in our DFT code, with the learned potential PET-MAD choosing the steps, 3 runs (112 to 116 atoms): 84 to 114 s each on 16 vCPUs (AMD EPYC, AMD EPYC 9755, Intel Xeon 6975P-C).", "r²SCAN+rVV10 single point in our DFT code, with a search for lower electronic states, 6 runs (112 to 116 atoms): 89 to 208 s each on 16 vCPUs (AMD EPYC, Intel Xeon).", "r²SCAN+rVV10 relaxation of a molecule in our DFT code, with the learned potential PET-MAD choosing the steps (4 atoms): 12 s on 8 vCPUs (AMD EPYC).", "r²SCAN+rVV10 single point of a molecule in our DFT code, with a search for lower electronic states (4 atoms): 13 s on 8 vCPUs (AMD EPYC).", "r²SCAN+rVV10 search for saddles and their ends in our DFT code, with the learned potential PET-MAD choosing the steps (116 atoms): 469 s on 16 vCPUs (Intel Xeon).", "rev-vdW-DF2 single point of a molecule in our DFT code, with a search for lower electronic states (4 atoms): 10 s on 8 vCPUs (AMD EPYC).", "RPBE single point of a molecule in our DFT code, with a search for lower electronic states (4 atoms): 6 s on 8 vCPUs (AMD EPYC).", "HSE06-D3(BJ) single point of a molecule in our DFT code, with a search for lower electronic states (4 atoms): 11 s on 8 vCPUs (AMD EPYC).", "ωB97M-V single point of a molecule in our DFT code, with a search for lower electronic states (4 atoms): 32 s on 8 vCPUs (AMD EPYC).", "rev-vdW-DF2 single point in our DFT code, with a search for lower electronic states (112 atoms): 102 s on 16 vCPUs (AMD EPYC).", "RPBE single point in our DFT code, with a search for lower electronic states (112 atoms): 77 s on 16 vCPUs (AMD EPYC).", "HSE06-D3(BJ) single point in our DFT code, with a search for lower electronic states (112 atoms): 23 s on one H100.", "ωB97M-V single point in our DFT code, with a search for lower electronic states (112 atoms): 54 s on one H100.", "rev-vdW-DF2 single points on 3 structures in our DFT code, with a search for lower electronic states (116 atoms): 370 s on 16 vCPUs (Intel Xeon).", "RPBE single points on 3 structures in our DFT code, with a search for lower electronic states (116 atoms): 239 s on 16 vCPUs (Intel Xeon).", "HSE06-D3(BJ) single points on 3 structures in our DFT code, with a search for lower electronic states (116 atoms): 1,850 s on 16 vCPUs (AMD EPYC).", "ωB97M-V single points on 3 structures in our DFT code, with a search for lower electronic states (116 atoms): 8,995 s on 16 vCPUs (Intel Xeon).", "r²SCAN+rVV10 force constants by finite differences in our DFT code, 4 runs (112 to 116 atoms): 850 to 1,970 s each on 16 vCPUs (AMD EPYC, Intel Xeon).", "r²SCAN+rVV10 force constants by finite differences in our DFT code (4 atoms): 40 s on 8 vCPUs (AMD EPYC)."]}